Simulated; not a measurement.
{"formula": "Ti5Nb2Mo2", "space_group": "C2/m", "property": "plasma frequency and Fermi velocity", "method": {"name": "r²SCAN", "program": "The DFT code and BoltzTraP2 26.3.1", "known_error": "In our tests on 28 metals, its plasma frequencies missed the measured ones by 13% in the median and were mostly too high, most of all in the magnets Fe and FeSn, at 1.7 and 2.6 times the measured."}, "notes": ["BoltzTraP2 interpolated the bands from 8046 irreducible k-points. The sums over the Fermi surface are at 300 K, without spin–orbit coupling. The plasma frequency is Drude's, unscreened. All electrons are taken to have one mean free path λ, which isn't calculated. Correlations that make electrons heavier are left out."], "structure": {"cell": {"a": 9.714, "b": 4.535, "c": 7.032, "beta": 102.16}, "sites": [["Ti", "2a", 0, 0, 0], ["Ti", "4i", 0.1221, 0, 0.655], ["Ti", "4i", 0.4288, 0, 0.6616], ["Nb", "4i", 0.3286, 0, 0.0199], ["Mo", "4i", 0.2211, 0, 0.3288]], "relaxed_in": "r²SCAN", "starting_structure": "a calculated one from the Alexandria database"}, "values": {"plasma_frequency_eV": 3.17, "rms_fermi_velocity_1e5_m_per_s": 2.26, "resistivity_times_mean_free_path_1e-16_ohm_m2": 12.1, "lowest_plasma_frequency_eV": 2.94, "highest_plasma_frequency_eV": 3.51, "resistivity_times_mean_free_path_along_best_axis_1e-16_ohm_m2": 10.2, "resistivity_times_mean_free_path_along_worst_axis_1e-16_ohm_m2": 13.7}, "ground_state": {"method": "r²SCAN", "program": "dft", "energy_above_hull_meV_per_atom": 25, "magnetic_order": "none"}, "notes_on_the_results": {"notes": ["The plasma frequency is 3.51 eV at 14° from c, 3.03 along b and 2.94 at 14° from the normal to the bc plane, with a root mean square of 3.17. On their own k-mesh, these sums have 1.26 states per eV and atom at the Fermi level.", "The resistivity times λ is 10.2 × 10⁻¹⁶ Ω m² at 9° from c, 13.1 along b and 13.7 at 9° from the normal to the bc plane, with a harmonic mean of 12.1."]}, "run_times": {"this_property": ["r²SCAN single point with band energies, 15 runs (9 atoms, 300 k-points): from 10 s (bands at 135 k-points) to 29 s (bands at 1,341 k-points) on 16 vCPUs (AMD EPYC), summing to 5.1 min.", "BoltzTraP2, band interpolation and Boltzmann transport, 4 runs (9 atoms, 9 bands): from 5 s (135 irreducible k-points) to 64 s (3,033 irreducible k-points) on 4 vCPUs (AMD EPYC), summing to 84 s.", "BoltzTraP2, band interpolation and Boltzmann transport (9 atoms, 9 bands, 8,046 irreducible k-points): 2.9 min on 32 vCPUs (AMD EPYC).", "Together these used 3.0 vCPU-hours."]}}